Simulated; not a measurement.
{"formula": "Hf2V3W", "space_group": "R-3m", "property": "relaxed structure and formation energy", "method": {"name": "r²SCAN", "program": "dft", "known_error": "On magnetic metals in our tests, it missed measured formation enthalpies by 0.08 eV per atom and volumes by 2% on average. Its competing phases and elements may have used any of our builds. Put on one zero, their energies agreed within 0.13 meV per atom in nine of ten, but about one magnetic run in fifty ended in another state."}, "notes": ["A learned potential took the relaxation's first steps, and DFT finished it. No distortion of lower symmetry was looked for, except any that an order of spins or orbitals brings, so the crystal may be unstable against one.", "The values with spin–orbit coupling rest on a further run, with no atom moved and the spins started along c. All the others leave it out.", "The hull is built from a list of measured and predicted phases of these elements, in the same method. Most of those were relaxed by a learned potential and then loosely by DFT, which in a few left the potential's cell as it was.", "In our tests the cohesive energies of 22 transition metals missed by 0.4 eV per atom on average, and a compound carries its elements' errors in proportion.", "The states at the Fermi level are averaged over about 0.1 eV.", "The formation energy is relative to hcp Hf, bcc V and bcc W.", "Our list of phases has no other structure of this formula, so none was compared."], "caution": "Some of these results are doubtful; see the notes after them.", "structure": {"cell": {"a": 5.285, "c": 12.413}, "sites": [["Hf", "6c", 0, 0, 0.3744], ["V", "9d", 0.5, 0, 0.5], ["W", "3a", 0, 0, 0]], "relaxed_in": "r²SCAN", "before_relaxation": {"source": "a calculated one from the Alexandria database", "space_group": "R-3m", "cell": {"a": 5.28, "c": 12.546}, "sites": [["Hf", "6c", 0, 0, 0.3746], ["V", "9d", 0.5, 0, 0.5], ["W", "3a", 0, 0, 0]]}}, "values": {"formation_energy_eV_per_atom": -0.038, "energy_above_hull_meV_per_atom": 14, "cohesive_energy_eV_per_atom": 5.82, "band_gap_eV": 0.0, "states_at_fermi_level_per_eV_per_atom": 1.49, "unenhanced_sommerfeld_coefficient_mJ_per_K2_per_mol_of_atoms": 3.52, "density_g_per_cm3": 11.51, "volume_Å3_per_atom": 16.68, "magnetic_order": "ferrimagnetic", "kind_of_order_is_decided_in_this_method": false, "net_moment_μB_per_formula_unit": 0.3, "formation_energy_with_spin_orbit_eV_per_atom": -0.043, "band_gap_with_spin_orbit_eV": 0.0, "states_at_fermi_level_with_spin_orbit_per_eV_per_atom": 1.39, "dimensions_of_bonding": 3, "is_polar": false, "nearest_neighbours_Å": {"V–W": 2.57, "Hf–V": 3.0}, "neighbours": {"Hf": "9 V (3 at 3.00 and 6 at 3.07 Å), 3 W at 3.09 Å and 4 Hf (1 at 3.12 and 3 at 3.22 Å)", "V": "2 W at 2.57 Å, 4 V at 2.64 Å and 6 Hf (2 at 3.00 and 4 at 3.07 Å) [icosahedron]", "W": "6 V at 2.57 Å and 6 Hf at 3.09 Å [icosahedron]"}, "energy_above_that_mixture_meV_per_atom": 14}, "notes_on_the_results": {"notes": ["The relaxed crystal is itself among the listed phases, one from Alexandria.", "The magnetic order is undecided, since the lowest states are too close to rank with confidence. DFT often gives a metal weak moments that the real one lacks, so this one's may not be real."]}, "run_times": {"relaxation_and_ground_state": ["The learned potential PET-OMat, first guess at the structure, which DFT may not use (6 atoms): 7 s on 4 vCPUs (AMD EPYC).", "r²SCAN single point, 10 runs: from 7 s (6 atoms, 7×7×7 k-mesh, light settings) to 40 s (12 atoms, 200 k-points, spin-polarised, light settings) on 4 vCPUs (AMD EPYC), summing to 2.9 min.", "r²SCAN single point, 4 runs (spin-polarised): from 19 s (6 atoms, 1,024 k-points) to 64 s (12 atoms, 216 k-points, light settings) on 16 vCPUs (AMD EPYC), summing to 2.8 min.", "r²SCAN relaxation, 2 runs (6 atoms, spin-polarised, 5 steps): 10 s (7×7×7 k-mesh) and 46 s (1,024 k-points) on 16 vCPUs (AMD EPYC).", "r²SCAN relaxation (6 atoms, 7×7×7 k-mesh, 6 steps): 14 s on 4 vCPUs (AMD EPYC).", "r²SCAN single point with band energies (6 atoms, 1,024 k-points, bands at 629 k-points, spin-polarised): 44 s on 16 vCPUs (AMD EPYC).", "r²SCAN single point with density of states (6 atoms, 6×6×6 k-mesh, 12×12×12 k-mesh for the density of states, spin-polarised): 15 s on 16 vCPUs (AMD EPYC).", "r²SCAN+SOC single point with density of states (6 atoms, 6×6×6 k-mesh, 12×12×12 k-mesh for the density of states): 54 s on 16 vCPUs (AMD EPYC).", "Together these used 1.7 vCPU-hours."]}}